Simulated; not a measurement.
{"formula": "Ba4Cu3SnO9", "space_group": "Pm-3n", "property": "Bader charges", "method": {"name": "r²SCAN+U (U = 3 eV on Cu), with Bader's analysis of the density", "program": "our DFT code", "known_error": "In our tests on over 100 crystals, our DFT code's and VASP's mean charges of an element differed by 0.01 e in the median, and by about 0.3 e at most, in perchlorates, where our DFT code's match a calculation with all the electrons."}, "notes": ["Sites are numbered by element in the order of the structure's list, and are given only where an element's atoms differ by 0.05 e or more.", "A Bader charge is not an oxidation state: in a salt it's usually smaller, and in an alloy it also counts how the atoms share the space.", "Our own script averages the atoms' charges, and gives any maximum of the density on a bond between two like atoms of a non-metal or metalloid to those atoms.", "The values leave out spin–orbit coupling.", "The remaining notes are on the crystal's structure and ground state.", "In our tests on ten oxides and oxychlorides of divalent Cu, the gap in r²SCAN with a U missed measured ones by 0.4 eV on average, and was from 1.0 too narrow to 0.4 too wide.", "r²SCAN+U can choose the wrong magnetic order, or give one to a crystal that really has none."], "values": {"mean_charges_e": {"Ba": 1.54, "Cu": 1.02, "Sn": 2.53, "O": -1.31}, "charges_of_unlike_sites_e": {"O1": -1.25, "O2": -1.33}, "mean_basin_volumes_Å3": {"Ba": 22.6, "Cu": 12.9, "Sn": 9.5, "O": 12.9}}, "structure": {"cell": {"a": 7.987}, "sites": [["Ba", "8e", 0.25, 0.25, 0.25], ["Cu", "6b", 0, 0.5, 0.5], ["Sn", "2a", 0, 0, 0], ["O", "6c", 0.25, 0, 0.5], ["O", "12f", 0.2591, 0, 0]], "relaxed_in": "r²SCAN+U (U = 3 eV on Cu)", "starting_structure": "a calculated one from the Materials Project"}, "ground_state": {"method": "r²SCAN+U", "program": "our DFT code", "energy_above_hull_meV_per_atom": 35, "magnetic_order": "antiferromagnetic"}, "run_times": {"this_property": ["Our DFT code, r²SCAN+U single point with Bader charges (34 atoms, 5×5×5 k-mesh, spin-polarised): 1.7 min on 16 vCPUs (AMD EPYC)."]}}